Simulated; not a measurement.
{"formula": "Sc10Sn3Bi3", "space_group": "P-62m", "property": "electric field gradients and quadrupole couplings", "method": {"name": "r²SCAN", "program": "dft", "known_error": "In our tests on 74 crystals, none a known magnet or with a U, 83 quadrupole couplings lay typically 10% from the measured ones, but small ones can be far off, and in four salts with nearly degenerate d orbitals Fe's Mössbauer splittings were mostly 1.6 to 3 times too large."}, "notes": ["The gradients are for atoms at rest. Vzz is the tensor's principal value of largest size. A coupling is the size of eQVzz/h, for the isotope's tabulated quadrupole moment Q (Stone, IAEA, INDC(NDS)-0833, 2021, and for Bi arXiv:2503.19488). A site's number counts its element's sites in the structure's order. The gradients are calculated with harder PAW data than usual, which can change the gradients at elements other than Bi by about a tenth.", "Spin–orbit coupling is left out, which can move the gradients at and beside Sn and Bi. In our tests it moved some heavy elements' by next to nothing, and Bi's in Bi₂Se₃ by over half.", "The gradients are those of the magnetic state, whose order, uneven filling of the orbitals or slight distortion can give a site a gradient or an asymmetry that the structure's symmetry forbids. Where it makes a site's atoms differ, the largest is given. An NQR line leaves out the hyperfine field of that order, which would split it."], "caution": "Some of these results are doubtful; see the notes after them.", "structure": {"cell": {"a": 8.535, "c": 6.054}, "sites": [["Sc", "3f", 0.2408, 0, 0], ["Sc", "3g", 0.7612, 0, 0.5], ["Sc", "4h", "1/3", "2/3", 0.2439], ["Sn", "3f", 0.6116, 0, 0], ["Bi", "3g", 0.3916, 0, 0.5]], "relaxed_in": "r²SCAN", "starting_structure": "a calculated one from the Alexandria database"}, "values": {"sites": {"Sc1": {"Vzz_1e21_V_per_m2": -2.92, "asymmetry": 0.68, "isotope": "45Sc", "quadrupole_coupling_size_MHz": 15.6, "highest_NQR_line_MHz": 3.17}, "Sc2": {"Vzz_1e21_V_per_m2": -0.94, "asymmetry": 0.25, "isotope": "45Sc", "quadrupole_coupling_size_MHz": 5.0, "highest_NQR_line_MHz": 1.06}, "Sc3": {"Vzz_1e21_V_per_m2": -0.99, "asymmetry": 0.0, "isotope": "45Sc", "quadrupole_coupling_size_MHz": 5.26, "highest_NQR_line_MHz": 1.13}, "Sn": {"Vzz_1e21_V_per_m2": 12.0, "asymmetry": 0.43}, "Bi": {"Vzz_1e21_V_per_m2": 23.9, "asymmetry": 0.25, "Vzz_axis": "along c", "isotope": "209Bi", "quadrupole_coupling_size_MHz": 244, "highest_NQR_line_MHz": 40.4}}}, "ground_state": {"method": "r²SCAN", "program": "dft", "energy_above_hull_meV_per_atom": 6, "magnetic_order": "ferromagnetic"}, "notes_on_the_results": {"notes": ["By Löwdin's projections, Bi's p orbital along the axis of Vzz holds 1.27 electrons, and the two across it 1.35 each on average. These counts move charge from anions to cations, so they compare only between sites with like neighbours, and to about 0.03 electron. In our tests an imbalance of under 0.2 electron followed the gradient poorly.", "At Sc1, Sc2, Sc3 and Sn, a coarser mesh of k-points may change the gradient by up to a quarter, or by 0.04 × 10²¹ V/m² where it is small.", "The remaining notes are on the crystal's structure and ground state.", "DFT often gives a metal weak moments that the real one lacks, so this one's may not be real."]}, "run_times": {"this_property": ["r²SCAN single point with electric field gradients, 2 runs (16 atoms, spin-polarised, 800 eV cutoff): 3.9 min (288 k-points) and 6.2 min (704 k-points) on 16 vCPUs (AMD EPYC).", "r²SCAN single point (16 atoms, 288 k-points, spin-polarised): 1.8 min on 16 vCPUs (AMD EPYC).", "Together these used 3.2 vCPU-hours."]}}